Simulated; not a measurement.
{"formula": "NbZn3Ga3", "space_group": "R-3m", "property": "orbital make-up of the electronic states", "method": {"name": "r²SCAN, with Löwdin's projections of the states", "program": "our DFT code", "known_error": "In our tests on 61 crystals, our DFT code and VASP agreed within 0.05 eV on a centre and 1 point on a share nine times in ten, but another choice of orbitals often changes a share by 10 to 60% of itself, and typically moves a centre by 0.1 eV, or by 0.3 for an early metal's d and 0.7 for a metal's p."}, "notes": ["Our DFT code projects the states on free atoms' orbitals, made orthogonal by Löwdin's method, and our own script averages over energy, so counts and shares are approximate.", "A shell's centre is the mean energy of the middle 80% of its filled states, over all its element's atoms, and its marks are the means around their 10% and 90% points. Its count includes its share of the bonds, so a formally empty shell has one too.", "In our tests against measurement (in arXiv:1505.05245 and arXiv:2007.11150), r²SCAN put the d states of Zn and Cd 1.6 to 3.2 eV too high.", "Energies are from the Fermi level, and states are counted down to −17 eV. A shell may have gaps between its marks, so its centre is a mean and needn't be a level. Weight in a distant band can pull a mark far out, and the centre too.", "Densities of states are of both spins, and are converged to about 5%, except beside narrow peaks and in dips. Those at the Fermi level are averaged over about 0.1 eV, so beside a steep edge they take in its tail.", "The rest of the states lies in shells that aren't named, such as most elements' outer s, or in no orbital, as between the atoms. Most metals' empty p shells aren't projected on, so their neighbours' counts and shares take in part of that weight."], "values": {"filled_shells": {"Nb 4d": {"electrons_per_atom": 5.0, "centre_eV": -2.58, "lower_mark_eV": -6.3, "upper_mark_eV": -1.2}, "Zn 3d": {"electrons_per_atom": 10.0, "centre_eV": -7.8, "lower_mark_eV": -8.2, "upper_mark_eV": -7.4}, "Ga 4s": {"electrons_per_atom": 1.1, "centre_eV": -7.12, "lower_mark_eV": -10.4, "upper_mark_eV": -3.3}, "Ga 4p": {"electrons_per_atom": 2.4, "centre_eV": -4.24, "lower_mark_eV": -8.8, "upper_mark_eV": -1.3}}, "states_at_the_fermi_level_per_eV_per_atom": 0.2, "mean_states_per_eV_per_atom_in_ranges_from_the_fermi_level": {"−1.5 to 0 eV": 0.21, "−0.3 to 0 eV": 0.19, "0 to 0.3 eV": 0.23, "0 to 1.5 eV": 0.38}, "shares_at_the_fermi_level_percent": {"Ga 4p": 47, "Nb 4d": 26, "Ga 4s": 3, "Zn 3d": 1, "the rest": 22}, "states_at_the_fermi_level_per_eV_per_atom_of_its_element": {"Nb 4d": 0.37, "Zn 3d": 0.006, "Ga 4s": 0.016, "Ga 4p": 0.22}}, "structure": {"cell": {"a": 5.415, "c": 13.824}, "sites": [["Nb", "3a", 0, 0, 0], ["Zn", "9d", 0.5, 0, 0.5], ["Ga", "9e", 0.5, 0, 0]], "relaxed_in": "r²SCAN", "starting_structure": "a calculated one from the Materials Project"}, "ground_state": {"method": "r²SCAN", "program": "our DFT code", "energy_above_hull_meV_per_atom": 0, "magnetic_order": "none"}, "notes_on_the_results": {"notes": ["Within 1.5 eV of the Fermi level the density of states, per eV and atom and averaged over about 0.1 eV, is highest (0.66) at the upper end of that range. Within 1.5 eV of the Fermi level it is lowest (0.12) at −1.00 eV."]}, "run_times": {"this_property": ["Our DFT code, r²SCAN single point with density of states (7 atoms, 8×8×8 k-mesh, 15×15×15 k-mesh for the density of states): 14 s on 16 vCPUs (AMD EPYC)."]}}